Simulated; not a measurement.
{"formula": "K2ZrCl4F2", "space_group": "C2/m", "property": "effective masses", "method": {"name": "r²SCAN+rVV10 without spin–orbit coupling or phonons, as the bare bands' conductivity masses, averaged over each edge's carriers at 300 K", "program": "The DFT code and BoltzTraP2 26.3.1", "known_error": "In our tests against HSE06 with spin–orbit coupling, r²SCAN's mean masses were 8% off for the electrons of 12 semiconductors and 13% off for the holes of nine, which were mostly too light."}, "notes": ["A carrier's mass is the harmonic mean over directions.", "The distance to the next band is the least at one k-point, among the states within 0.1 eV of the edge.", "Values are capped at 50 mₑ. A heavier mass is only rough, and the interpolation's noise can make it far too light.", "The remaining notes are on the crystal's structure and ground state.", "The gap of a halide in r²SCAN+rVV10 is typically 25 to 35% too narrow, by our tests."], "structure": {"cell": {"a": 11.264, "b": 7.043, "c": 6.953, "beta": 128.63}, "sites": [["K", "4i", 0.2527, 0, 0.7991], ["Zr", "2a", 0, 0, 0], ["Cl", "8j", 0.0389, 0.2498, 0.2872], ["F", "4i", 0.2172, 0, 0.1466]], "relaxed_in": "r²SCAN+rVV10", "starting_structure": "a calculated one, made by putting other elements into a structure from the Materials Project or the Crystallography Open Database and relaxing it with the learned potential PET-OMat"}, "values": {"electron_mass_mₑ": 2.4, "electron_masses_by_direction_mₑ": {"along b": 1.3, "along c": 2.2, "normal to the bc plane": "over 50"}, "electron_density_of_states_mass_mₑ": 4.3, "effective_density_of_conduction_states_at_300_K_per_cm3": 2.2e+20, "conduction_bottom_at": "Γ", "distance_to_the_next_conduction_band_eV": 0.87, "hole_mass_mₑ": 1.7, "hole_masses_by_direction_mₑ": {"along b": 1.0, "along c": 1.4, "normal to the bc plane": 12}, "hole_density_of_states_mass_mₑ": 2.4, "effective_density_of_valence_states_at_300_K_per_cm3": 9.3e+19, "valence_top_at": "Γ", "distance_to_the_next_valence_band_eV": 0.23}, "ground_state": {"method": "r²SCAN+rVV10", "program": "dft", "energy_above_hull_meV_per_atom": 43, "magnetic_order": "none"}, "notes_on_the_results": {"notes": ["Electrons, whose edge lies at Γ: 1.28 mₑ along b, 2.23 along c and 85 normal to the bc plane, with a harmonic mean of 2.42. Their density-of-states mass, with all bands and valleys, is 4.26 mₑ. At the edge's own wavevector, the next band lies 0.98 eV higher. Among the states within 0.1 eV of the edge, that vertical distance falls to about 0.87 eV."]}, "run_times": {"this_property": ["r²SCAN+rVV10 single point with band energies, 5 runs (9 atoms, 48 k-points): from 12 s (bands at 74 k-points) to 33 s (bands at 320 k-points) on 16 vCPUs, summing to 91 s.", "BoltzTraP2, band interpolation and Boltzmann transport (9 atoms, 5 bands, 538 irreducible k-points): 9 s on 4 vCPUs (AMD EPYC).", "Together these used 25 vCPU-minutes."]}}